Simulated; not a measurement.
{"formula": "HfV4Mo", "space_group": "F-43m", "property": "magnetic moments under pressure", "method": {"name": "r²SCAN, from cells of slightly less and more volume with the shape and atoms relaxed, at 0 K", "program": "dft", "known_error": "In our tests of r²SCAN on three strongly magnetic metals, the net moment's fall with pressure was within 12% of the measured one in two of them, but three times too small in YFe₂, and in 29 crystals whose d ln m/d ln V was 1 or more, another meta-GGA found no magnetic order in half, and typically differed by a factor of two in the rest."}, "notes": ["The values leave out spin–orbit coupling."], "caution": "The crystal's structure or ground state is in some doubt; see the notes after the results.", "structure": {"cell": {"a": 7.123}, "sites": [["Hf", "4a", 0, 0, 0], ["V", "16e", 0.6254, 0.6254, 0.6254], ["Mo", "4c", 0.25, 0.25, 0.25]], "relaxed_in": "r²SCAN", "starting_structure": "a calculated one from the Alexandria database"}, "values": {"log_moment_slope_with_log_volume": 14.8, "hydrostatic_bulk_modulus_GPa": 188}, "ground_state": {"method": "r²SCAN", "program": "dft", "energy_above_hull_meV_per_atom": 60, "magnetic_order": "ferromagnetic", "kind_of_order_is_decided_in_this_method": false}, "notes_on_the_results": {"notes": ["With 2% less and more volume (steps of 0.02 in ln V), and the shape and atoms relaxed, in the same magnetic order, the pressure changes by +3.92 and −3.61 GPa, which is a bulk modulus of 188 GPa.", "The integral of the spin density's size, which is 0.08 μB per atom, changes by −26.21% when squeezed and by +33.05% when stretched, so d ln m/d ln V is 14.81. The net moment changes by −0.098 and +0.115 μB per formula unit.", "The remaining notes are on the crystal's structure and ground state.", "DFT often gives a metal weak moments that the real one lacks, so this one's may not be real."]}, "run_times": {"this_property": ["r²SCAN relaxation in a fixed cell, 3 runs (6 atoms, 1,024 k-points, spin-polarised, 3 steps): 10 to 19 s each on 16 vCPUs, summing to 45 s."]}}